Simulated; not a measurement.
{"fragment": "NH", "formula": "HN", "face": "CoAl(110)", "about": "Part of a network of reactions for the thermal atomic layer deposition of CoAl on itself. The slab was cut from the crystal at rev-vdW-DF2's lattice (a = 2.839 Å), and is 6.2 Å thick, with its lowest 50% of atoms held and Al and Co outermost. It's the face that NiAl and RhAl have lowest in rev-vdW-DF2, and its surface energy is 5% above that of CoAl's own lowest, (210), at the middle of the film's range of chemical potentials. In rev-vdW-DF2's tests of this slab with Cl, CO and an adatom, a finer k-mesh than the energies' moved an energy of adsorption by up to 0.02 eV (0.8%), a wider cell (where the site was the same) by 0.006 eV (0.3%), and more held layers by 0.04 eV (1.9%), where the percentages are of those energies' mean size. The clean slab has no moment in rev-vdW-DF2, but r²SCAN+rVV10 has a magnetic state that is 41 meV an atom lower, which isn't used.", "method": "Plane-wave PAW DFT. rev-vdW-DF2 made the structures and vibrations, from starts that learned potentials proposed, and r²SCAN+rVV10, optB88-vdW and RPBE are single points on those structures. optB88-vdW is close kin to rev-vdW-DF2, so their agreement shows little, and RPBE has no dispersion, so it binds large fragments too weakly. A star marks what is adsorbed. Each fragment is alone in its cell on a clean face, where a film that grows is crowded and rough. Energies are electronic, with no zero-point energy unless they say so. The slab is Al32Co32, with its lowest 32 atoms held, in a cell of 0.91 nm² by 22.5 Å, with a dipole correction. Its k-mesh is 2×2 shifted for structures and 3×3 shifted for energies, which are extrapolated from a Gaussian smearing of 0.2 eV. Each energy had a search for lower electronic states. rev-vdW-DF2's also tested for a magnet, and the other methods have spin only where it found one. Free molecules and solids were relaxed in rev-vdW-DF2 too, in cells and meshes of their own, and each method has one cutoff for them and the slab. Atoms count as bonded within 1.22 times the sum of their covalent radii plus 0.1 Å, and hollows of different stacking aren't told apart. Wavenumbers are with the slab held still, so by the reduced mass the stretch of a bond to one of its atoms is too low, by up to about half where that atom is much the lighter.", "search": "The learned potential PET-MAD relaxed 32 starts, which were made by docking it at random sites. It then tried 16 changes to the lowest. Another learned potential relaxed 48 more starts. DFT relaxed 2 of the proposed structures.", "known_errors": ["Against 9 binding energies of H, O and small molecules on Ru, Rh and Ir, derived from measurements, the mean absolute error was 0.33 eV (29% of the mean size) in rev-vdW-DF2, 0.49 (43%) in r²SCAN+rVV10, 0.33 (29%) in optB88-vdW and 0.29 (25%) in RPBE. In rev-vdW-DF2, all of them were too strong. RPBE's error is mostly that of NH₃ and two alkanes, which it binds too weakly or not at all. In rev-vdW-DF2, 7 differences between them of over 0.2 eV (0.61 on average) were 25% off, and 100% had the right sign. So rev-vdW-DF2 missed our pass mark (0.2 eV and 25%, with differences under 50% off and 85% right in sign). Trends between faces are barely tested. No measured case had a halogen, a precursor or a large ligand, or was on Mo or a compound.", "A random 75 early fragments were searched again, about three times as hard and from another seed. In rev-vdW-DF2 that found a state over 0.1 eV lower (3% of a mean formation energy) in 6 of them, by at most 0.8 eV. The larger ones among them had had about 50 to 65 starts on PET-MAD, where later ones have 112."], "formation_energy_eV": {"reaction": "NH3(g) → NH* + H2(g)", "rev-vdW-DF2": -0.51, "r²SCAN+rVV10": -0.53, "optB88-vdW": -0.55, "RPBE": 0.03, "range": "0.58 eV, 143% of their mean size (0.04 eV without RPBE)", "signs": "too near zero to tell"}, "in_rev-vdW-DF2": {"bonded": "N to 1 Al and 2 Co", "bonds_to_the_slab_Å": {"N1–Al(s)": [1.85], "N1–Co(s)": [1.92, 1.92]}, "own_bonds_Å": {"N1–H2": 1.02}, "bader_charge_e": -1.06, "bader_charges_e": {"N1": -1.44, "H2": 0.38}, "work_function_eV": {"clean": 5.0, "with_it": 4.75}, "d_band_centre_of_the_bonded_atoms_when_clean_eV": -0.72, "largest_move_of_a_slab_atom_Å": 0.23, "wavenumbers_cm-1": "354 444 552 699 719 3418", "poses_and_their_eV_above_it_on_the_structures_mesh": [["N to 1 Al and 2 Co", 0.0], ["N to 2 Al and 2 Co", 0.12]], "structure_Å": "N1 0.00 0.00 1.06; H2 0.17 -0.12 2.06; Al(s) -1.28 0.91 0.09; Co(s) 1.36 0.64 -0.12; Co(s) -0.15 -1.50 -0.12"}, "run_times": ["a search for a fragment's poses with the learned potential PET-MAD (66 atoms): 89 s on 16 vCPUs (AMD EPYC).", "relaxations with a learned potential, and not DFT (66 atoms): 5 s on one shared H100.", "rev-vdW-DF2 relaxation of a slab, 3 runs (64 to 66 atoms): 17 to 34 s each on 16 vCPUs (AMD EPYC).", "rev-vdW-DF2 single point on a slab, with a search for lower electronic states, 3 runs (64 to 66 atoms): 11 to 264 s each on 16 vCPUs (AMD EPYC).", "r²SCAN+rVV10 single point on a slab, with a search for lower electronic states, 2 runs (64 to 66 atoms): 62 to 120 s each on 16 vCPUs (AMD EPYC).", "optB88-vdW single point on a slab, with a search for lower electronic states, 2 runs (64 to 66 atoms): 23 to 35 s each on 16 vCPUs (AMD EPYC).", "RPBE single point on a slab, with a search for lower electronic states, 2 runs (64 to 66 atoms): 15 to 32 s each on 16 vCPUs (AMD EPYC, Intel Xeon).", "rev-vdW-DF2 force constants of an adsorbate by finite differences in the DFT code (66 atoms): 159 s on 16 vCPUs (AMD EPYC)."]}